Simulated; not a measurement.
{"formula": "Sr2RhO4", "space_group": "I4/mmm", "property": "surface energy and work function", "of": {"face": "(0 0 1)", "termination": "O, with Sr at 0.21 Å beneath it as cut"}, "method": {"name": "r²SCAN on a slab", "program": "dft", "known_error": "In our r²SCAN tests on four faces of Fe and Ni, work functions were 0.25 to 1.0 eV too low, and Fe's mean surface energy matched measurement; other magnets' are untested."}, "notes": ["The slab was started in the crystal's magnetic order, and no other was tried at the face.", "The surface stress is rough: in our test on one face of a metal, it went from 0.8 to 1.9 N/m with the mesh and the thickness.", "The moments are sizes, for each element's outermost atoms, however deep those lie. Each is within a sphere whose radius is about 0.4 of its atom's shortest bond, so a change in that bond at the face changes the value by that alone.", "The cut breaks 13.2 Sr–O (2.43 Å) bonds per nm², for the two new faces together.", "The slab is bare and stoichiometric. A learned potential (PET-OMat) chose its cut and starting positions, from which r²SCAN relaxed it. A reconstruction may have been missed, and no other thickness was tried.", "The remaining notes are on the crystal's structure and ground state.", "A real form can lie above another if it is made at high pressure or temperature. DFT can also misrank two forms, as r²SCAN puts rutile above anatase, and hcp Co above bcc.", "Without a U, r²SCAN can turn an insulating oxide or halide with moments into a metal.", "r²SCAN can give a metal moments that are too large, or that the real one lacks, and can choose the wrong order."], "caution": "The crystal's structure or ground state is in some doubt; see the notes after the results.", "structure": {"cell": {"a": 3.889, "c": 12.643}, "sites": [["Sr", "4e", 0, 0, 0.3545], ["Rh", "2a", 0, 0, 0], ["O", "4c", 0, 0.5, 0], ["O", "4e", 0, 0, 0.162]], "relaxed_in": "r²SCAN", "starting_structure": "a calculated one from the Materials Project", "slab": {"atoms": 14, "thickness_A": 12.6, "surface_cell": {"a": 3.89, "b": 3.89, "gamma": 90.0}}}, "values": {"surface_energy_J_per_m2": 0.76, "work_function_eV": 3.17, "tensile_surface_stress_averaged_over_directions_N_per_m": 1.6, "outer_atoms_move_out_from_slab_middle_A": {"O": 0.0}, "moment_within_spheres_of_topmost_atoms_μB": {"Rh": 0.57}, "their_moment_within_spheres_in_the_crystal_μB": {"Rh": 0.6}}, "ground_state": {"method": "r²SCAN", "program": "dft", "energy_above_hull_meV_per_atom": 12, "magnetic_order": "ferromagnetic", "kind_of_order_is_decided_in_this_method": false}, "notes_on_the_results": {"notes": ["The remaining notes are on the crystal's structure and ground state.", "The crystal lies 12 meV per atom above another structure of this formula, one from the Materials Project in space group I4_1/acd.", "The magnetic order is undecided, since the lowest states are too close to rank with confidence.", "The ground state leaves out spin–orbit coupling, which is strong on Rh, and can change or remove the moments, and with them the order and any gap."]}, "run_times": {"this_property": ["The learned potential PET-OMat, first guess at the structure, which DFT may not use (7 atoms): 7 s on 4 vCPUs (Intel Xeon).", "The learned potential PET-OMat, screening and relaxations of candidate slabs, 3 runs (at most 96 atoms): from 56 s (1 face) to 7.7 min (13 faces) on 16 vCPUs (AMD EPYC), summing to 10 min.", "r²SCAN relaxation in a fixed cell (14 atoms, 100 k-points, spin-polarised, cell with vacuum, 4 steps): 31 s on 4 vCPUs (Intel Xeon 6975P-C).", "r²SCAN relaxation in a fixed cell, 5 runs (spin-polarised, cell with vacuum): from 77 s (21 atoms, 60 k-points, 6 steps) to 8.3 min (42 atoms, 30 k-points, 11 steps) on 16 vCPUs (AMD EPYC), summing to 22 min.", "r²SCAN single point, 8 runs (spin-polarised): from 16 s (14 atoms, 196 k-points, cell with vacuum) to 4.3 min (42 atoms, 56 k-points, cell with vacuum) on 16 vCPUs (AMD EPYC), summing to 18 min.", "r²SCAN single point, 2 runs (spin-polarised): 61 s (7 atoms, 2,156 k-points) and 3.7 min (14 atoms, 1,008 k-points) on 4 vCPUs.", "Together these used 14 vCPU-hours.", "These runs were for 6 cuts of its faces together."]}}